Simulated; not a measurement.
{"formula": "Sr2FeSbO6", "space_group": "I4/m", "property": "surface energy and band edges", "of": {"face": "(1 0 0)", "termination": "2 O, with Sr2FeSbO2 at 1.19 Å beneath it as cut"}, "method": {"name": "r²SCAN+U (U = 2.5 eV on Fe) on a slab, with HSE06 for the band edges that are marked so", "program": "dft", "known_error": "Magnets with a gap are untested, and on ten faces of other crystals ionisation energies were on average 0.8 eV too low in r²SCAN and 0.4 eV off in HSE06, and up to 1.7 and 1.1 too low. No slab in those tests had a U."}, "notes": ["The slab was started in the crystal's magnetic order, and no other was tried at the face.", "The band edges are the crystal's own, and leave out the face's states in the gap.", "The moments are sizes, for each element's outermost atoms, however deep those lie. Each is within a sphere whose radius is about 0.4 of its atom's shortest bond, so a change in that bond at the face changes the value by that alone.", "The cut breaks 26.9 Sr–O (2.79 to 3.02 Å), 4.5 Fe–O (2.01 Å) and 4.5 Sb–O (1.98 Å) bonds per nm², for the two new faces together.", "With a U, the d or f electrons at a face may have several states, and no other was sought.", "The slab is bare and stoichiometric. A learned potential (PET-OMat) chose its cut and starting positions, from which r²SCAN+U relaxed it, with its middle held. A reconstruction may have been missed.", "The values leave out spin–orbit coupling.", "The remaining notes are on the crystal's structure and ground state.", "In our tests on oxides, the gap in r²SCAN with a U missed measured ones by 0.5 eV on average, and was about as often too wide as too narrow.", "r²SCAN+U can choose the wrong magnetic order, or give one to a crystal that really has none."], "structure": {"cell": {"a": 5.582, "c": 8.003}, "sites": [["Sr", "4d", 0, 0.5, 0.25], ["Fe", "2a", 0, 0, 0], ["Sb", "2b", 0, 0, 0.5], ["O", "4e", 0, 0, 0.2524], ["O", "8h", 0.2152, 0.2891, 0]], "relaxed_in": "r²SCAN+U (U = 2.5 eV on Fe)", "starting_structure": "a calculated one from the Open Quantum Materials Database", "slab": {"atoms": 60, "thickness_A": 16.7, "surface_cell": {"a": 5.58, "b": 8.0, "gamma": 90.0}}}, "values": {"surface_energy_J_per_m2": 1.33, "ionisation_energy_eV": 6.57, "electron_affinity_eV": 4.09, "ionisation_energy_hse06_eV": 7.17, "electron_affinity_hse06_eV": 3.7, "gap_at_face_eV": 1.89, "filled_surface_states_above_valence_top_eV": 0.6, "tensile_surface_stress_averaged_over_directions_N_per_m": 0.5, "outer_atoms_move_out_from_slab_middle_A": {"O": -0.12}, "moment_within_spheres_of_topmost_atoms_μB": {"Fe": 3.65}, "their_moment_within_spheres_in_the_crystal_μB": {"Fe": 4.01}}, "ground_state": {"method": "r²SCAN+U", "program": "dft", "energy_above_hull_meV_per_atom": 0, "magnetic_order": "antiferromagnetic"}, "run_times": {"this_property": ["The learned potential PET-OMat, first guess at the structure, which DFT may not use (20 atoms): 11 s on 4 vCPUs (AMD EPYC).", "The learned potential PET-OMat, screening and relaxations of candidate slabs, 4 runs: from 49 s (at most 96 atoms, 1 face) to 8.3 min (at most 200 atoms, 7 faces) on 16 vCPUs, summing to 13 min.", "r²SCAN+U relaxation in a fixed cell, 6 runs (spin-polarised, cell with vacuum): from 25 s (40 atoms, 9 k-points, 5 steps) to 96 s (60 atoms, 9 k-points, 5 steps) on 16 vCPUs (AMD EPYC), summing to 5.8 min.", "r²SCAN+U single point, 11 runs (spin-polarised, cell with vacuum): from 17 s (40 atoms, 9 k-points) to 1.8 min (100 atoms, 9 k-points) on 16 vCPUs (AMD EPYC), summing to 7.5 min.", "r²SCAN+U single point, 3 runs (20 atoms, spin-polarised): from 13 s (48 k-points) to 18 s (63 k-points) on 4 vCPUs (AMD EPYC), summing to 47 s.", "r²SCAN+U single point with band energies, 3 runs (spin-polarised, cell with vacuum): from 72 s (60 atoms, 16 k-points, bands at 20 k-points) to 5.4 min (100 atoms, 9 k-points, bands at 16 k-points) on 16 vCPUs (AMD EPYC), summing to 8.8 min.", "r²SCAN+U single point with band energies (20 atoms, 32 k-points, bands at 1 k-point, spin-polarised): 12 s on 4 vCPUs (AMD EPYC).", "HSE06 single point with band energies (20 atoms, 32 k-points, bands at 2 k-points, spin-polarised): 37 s on 16 vCPUs (AMD EPYC).", "HSE06 single point, 3 runs (spin-polarised, cell with vacuum): from 2.1 min (40 atoms, 9 k-points) to 2.4 min (40 atoms, 6 k-points) on 16 vCPUs (AMD EPYC), summing to 6.8 min.", "Together these used 11 vCPU-hours.", "These runs were for 3 cuts of its faces together."]}}